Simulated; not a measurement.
{"step": "cyclo[CH2CH2CHCHCH]* → CpH* + H*", "abbreviations": {"CpH": "cyclopentadiene, C5H6"}, "face": "IrAl(110)", "about": "Part of a network of reactions for the thermal atomic layer deposition of IrAl on itself. The slab was cut from the crystal at rev-vdW-DF2's lattice (a = 3.006 Å), and is 6.5 Å thick, with its lowest 50% of atoms held and Al and Ir outermost. In rev-vdW-DF2 it had the lowest surface energy, by only 1 to 3%, of 8 endings of 5 low-index faces that aren't polar, each in its smallest cell, at chemical potentials midway between those of the film's equilibria with its two neighbouring solids. In rev-vdW-DF2's tests of this slab with Cl, CO and an adatom, a finer k-mesh than the energies' moved an energy of adsorption by up to 0.04 eV (2.2%), a wider cell (where the site was the same) by 0.02 eV (1.0%), and more held layers by 0.08 eV (4.1%), where the percentages are of those energies' mean size.", "method": "Plane-wave PAW DFT in our DFT code. rev-vdW-DF2 made the structures and vibrations, from starts that learned potentials proposed, and r²SCAN+rVV10, optB88-vdW and RPBE are single points on those structures. optB88-vdW is close kin to rev-vdW-DF2, so their agreement shows little, and RPBE has no dispersion, so it binds large fragments too weakly. A star marks what is adsorbed. Each fragment is alone in its cell on a clean face, where a film that grows is crowded and rough. Energies are electronic, with no zero-point energy unless they say so. The slab is Al32Ir32, with its lowest 32 atoms held, in a cell of 1.02 nm² by 22.5 Å, with a dipole correction. Its k-mesh is 2×2 shifted for structures and 3×3 for energies, which are extrapolated from a Gaussian smearing of 0.2 eV. Each energy had a search for lower electronic states. rev-vdW-DF2's also tested for a magnet, and the other methods have spin only where it found one. Wavenumbers are with the slab held still, so by the reduced mass the stretch of a bond to one of its atoms is too low, by up to about half where that atom is much the lighter. Reactants and products are each at their lowest found, and apart, from runs that aren't among those timed here. Atoms count as bonded within 1.22 times the sum of their covalent radii plus 0.1 Å, and hollows of different stacking aren't told apart.", "search": "The learned potential PET-MAD began 18 scans and 40 guesses with the bonds half made, and refined the lowest, which it also tried at 24 other places. Another learned potential climbed from 32 copies of the lowest tops. DFT tried 4 of the lowest paths, and a lower one may exist. Moves between sites and conformers are taken to be faster than the step. One calculator jumped between all these structures, which is the likely cause of any warning on its trajectory's energy.", "known_errors": ["Against 15 barriers of small molecules on Ru, Rh, Ir and NiAl, derived from measurements (three are those of functionals that match molecular beams, one of them RPBE), the mean absolute error was 0.41 eV (46% of the mean size) in rev-vdW-DF2, 0.50 (55%) in r²SCAN+rVV10, 0.35 (39%) in optB88-vdW and 0.16 (18%) in RPBE. On average rev-vdW-DF2 put the 7 from the gas 0.56 eV (77%) too low, the 5 splittings on the surface 0.29 eV (31%) too low and the 3 recombinations 0.28 eV (22%) too high. In rev-vdW-DF2, 29 differences between them of over 0.2 eV (0.87 on average) were 58% off, and 86% had the right sign. So rev-vdW-DF2 missed our pass mark (0.2 eV and 25%, with differences under 50% off and 85% right in sign). RPBE met it. Trends between faces are barely tested. No measured case had a halogen, a precursor or a large ligand, or was on Mo or a silicide.", "A random 162 steps were searched again on PET-MAD alone, about three times as hard and from another seed. In rev-vdW-DF2 its top was over 0.1 eV lower (about 14% of a typical barrier) in 24, and that much higher in 11. Only 10 of the lower ones were converged saddles that lead to the products, and those were at most 0.5 eV lower.", "As a test of the program alone, VASP made r²SCAN+rVV10 single points on the same structures for 1099 steps of smaller fragments without spin. Its barriers differed from our DFT code's by a mean 0.004 eV (0.6% of their mean size), and by at most 0.03."], "outcome": "The top is a saddle that was converged on DFT's forces, with a negative curvature along its mode. DFT relaxations from its two sides gave the structures before and after it. Those could stop at 0.05 eV/Å, so either may be a shelf and no true minimum.", "top_above_the_reactants_eV": {"rev-vdW-DF2": 0.7, "r²SCAN+rVV10": 0.74, "optB88-vdW": 0.65, "RPBE": 0.65, "range": "0.09 eV, 13% of their mean size (0.09 eV without RPBE)"}, "reaction_energy_eV": {"rev-vdW-DF2": -0.64, "r²SCAN+rVV10": -0.82, "optB88-vdW": -0.51, "RPBE": -0.48, "range": "0.34 eV, 56% of their mean size (0.31 eV without RPBE)", "signs": "agree"}, "rates": {"about": "By transition-state theory, at kT/h over the highest in free energy of the top and the two sides, with no tunnelling, diffusion or count of equivalent paths. Where two fragments meet, a constant is per site, and is to be multiplied by both coverages. The adsorbate's atoms vibrate harmonically on a rigid slab, with imaginary modes and those under 50 cm⁻¹ raised to that, which understates the entropy of what is loosely bound.", "°C": [200, 300, 400], "forward": {"rev-vdW-DF2_zero_point_change_to_the_top_eV": -0.17, "rev-vdW-DF2_prefactor_over_the_top_at_300_°C_per_s": "1.9e+13", "log10_rate_constant_per_s": {"rev-vdW-DF2": [7.6, 8.7, 9.5], "r²SCAN+rVV10": [7.2, 8.3, 9.1], "optB88-vdW": [8.1, 9.1, 9.8], "RPBE": [8.1, 9.1, 9.8], "range": [0.9, 0.8, 0.7], "range_without_RPBE": [0.9, 0.8, 0.7]}}, "backward": {"rev-vdW-DF2_zero_point_change_to_the_top_eV": -0.04, "rev-vdW-DF2_prefactor_over_the_top_at_300_°C_per_s": "2.4e+13", "log10_rate_constant_per_s": {"rev-vdW-DF2": [-0.4, 2.0, 3.8], "r²SCAN+rVV10": [-2.8, 0.1, 2.1], "optB88-vdW": [1.4, 3.5, 5.0], "RPBE": [1.7, 3.8, 5.2], "range": [4.5, 3.7, 3.1], "range_without_RPBE": [4.2, 3.4, 2.9]}}}, "in_rev-vdW-DF2": {"apart": {"cyclo[CH2CH2CHCHCH]*": "C to 1 Ir (×3)", "CpH*": "C to 1 Ir (×4)", "H*": "H to 1 Ir"}, "along_the_path": {"before": {"eV_against_the_top_on_the_structures_mesh": -0.15, "parting_C8–H10_Å": 1.18, "bonded": "C to 1 Ir"}, "top": {"eV_against_the_top_on_the_structures_mesh": 0.0, "parting_C8–H10_Å": 1.48, "bonded": "C to 1 Ir; H to 1 Ir"}, "after": {"eV_against_the_top_on_the_structures_mesh": -0.44, "parting_C8–H10_Å": 2.55, "bonded": "C to 1 Ir (×2); H to 1 Ir"}}, "at_the_top": {"bonds_to_the_slab_Å": {"C3–Ir(s)": [2.26], "H10–Ir(s)": [1.75]}, "own_bonds_Å": {"C1–C3": 1.44, "C3–C5": 1.53, "C5–C8": 1.51, "C1–C11": 1.41, "C8–C11": 1.41}, "bader_charge_e": -0.11, "bader_charges_e": {"C1": -0.08, "C3": -0.1, "C5": 0.04, "C8": -0.04, "C11": -0.06}, "work_function_eV": {"clean": 5.22, "with_it": 4.41}, "d_band_centre_of_the_bonded_atoms_when_clean_eV": -1.69, "largest_move_of_a_slab_atom_Å": 0.17, "wavenumbers_cm-1": "555i 58 69 113 166 265 359 514 575 661 738 777 796 831 869 876 904 939 997 1018 1045 1062 1108 1216 1237 1258 1323 1384 1409 1459 2893 2950 3030 3083 3088 3116", "structure_Å": "C1 0.00 0.00 2.41; H2 0.00 1.09 2.43; C3 1.18 -0.80 2.15; H4 2.15 -0.35 2.38; C5 0.86 -2.14 2.82; H6 1.32 -3.04 2.39; H7 1.24 -2.07 3.86; C8 -0.65 -2.15 2.89; H9 -1.19 -2.93 3.43; H10 -0.99 -2.66 1.54; C11 -1.06 -0.80 2.88; H12 -2.07 -0.44 3.10; Ir(s) 0.84 -0.54 -0.07; Ir(s) -0.88 -2.99 -0.18"}}, "run_times": ["a search for a fragment's poses with the learned potential PET-MAD (76 atoms): 301 s on 16 vCPUs (AMD EPYC).", "a search for a step's saddles with the learned potential PET-MAD (76 atoms): 1,196 s on 16 vCPUs (Intel Xeon).", "rev-vdW-DF2 search for a saddle and its ends in our DFT code, with the learned potential PET-MAD choosing the steps, 2 runs (76 atoms): 512 to 1,741 s each on 16 vCPUs (Intel Xeon).", "rev-vdW-DF2 relaxation of a slab in our DFT code (64 atoms): 18 s on 16 vCPUs (AMD EPYC).", "rev-vdW-DF2 single point on a slab in our DFT code, with a search for lower electronic states, 3 runs (64 to 76 atoms): 18 to 188 s each on 16 vCPUs (AMD EPYC).", "r²SCAN+rVV10 single point on a slab in our DFT code, with a search for lower electronic states, 2 runs (64 to 76 atoms): 67 to 134 s each on 16 vCPUs (AMD EPYC).", "optB88-vdW single point on a slab in our DFT code, with a search for lower electronic states, 2 runs (64 to 76 atoms): 24 to 110 s each on 16 vCPUs (AMD EPYC, Intel Xeon).", "RPBE single point on a slab in our DFT code, with a search for lower electronic states, 2 runs (64 to 76 atoms): 18 to 81 s each on 16 vCPUs (AMD EPYC, Intel Xeon).", "searches for saddles and their ends with a learned potential, and not DFT (76 atoms): 5 s on one shared H100.", "rev-vdW-DF2 force constants of an adsorbate by finite differences in our DFT code, 2 runs (76 atoms): 338 to 382 s each on 16 vCPUs (AMD EPYC)."]}